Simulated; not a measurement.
{"formula": "Sr6TeSe2S3", "space_group": "C2/m", "property": "phonon spectrum", "method": {"name": "harmonic phonons by finite displacements in r²SCAN+rVV10", "program": "The DFT code for the forces and phonopy 4.13 for the interpolation, with our own scripts for the force constants and sums", "known_error": "In our tests of r²SCAN on insulators without moments, the highest optical frequency at Γ, without any longitudinal shift, was typically 1.3% from the measured one (91 crystals) and the entropy at 298 K 1.2% (62), with nine in ten within about 6 and 4%, but one soft polar mode was 30% too low."}, "notes": ["The force constants are from frozen waves at 6 distinct wavevectors, on a superlattice that is at least 8 Å across.", "The LO–TO splitting is from Born charges and ε∞ found by perturbation theory with r²SCAN.", "The optical frequencies at Γ are without the shift of the longitudinal modes.", "On a superlattice under 10 Å across the displacements may be off by 5% or more, since it has few of the long waves on which they rest.", "The sums over the modes are given whether or not the crystal survives to each temperature, and leave out anharmonicity and thermal expansion.", "An instability between the calculated wavevectors could be missed, as could a weak one to a uniform strain.", "The Debye temperature is that of a Debye spectrum with the same mean frequency, and can lie far from the usual one, which rests on the sound waves.", "The dispersion's lines are in the reciprocal axes of the conventional cell, and run from Γ up to the wave that doubles the primitive cell. A point with * is interpolated, which is least sure for the lowest branches, and can make a real mode imaginary. At ζ = 0 the longitudinal modes have their shift for that direction. On a superlattice under 10 Å across, a low mode with * can be off by half or more, as one was in our test of HfVGe.", "Wavevectors q are in the reciprocal axes of the conventional cell.", "The values leave out spin–orbit coupling.", "The remaining notes are on the crystal's structure and ground state.", "The gap in r²SCAN+rVV10 is typically 20 to 30% too narrow, by our tests.", "With spin–orbit coupling a gap in r²SCAN+rVV10 is usually too narrow, so it needn't be nearer the real one than the gap without."], "structure": {"cell": {"a": 19.126, "b": 4.38, "c": 8.785, "beta": 103.4}, "sites": [["Sr", "4i", 0.1659, 0, 0.5874], ["Sr", "4i", 0.1728, 0, 0.0819], ["Sr", "4i", 0.4981, 0, 0.2666], ["Te", "2a", 0, 0, 0], ["Se", "4i", 0.3329, 0, 0.6651], ["S", "2c", 0, 0, 0.5], ["S", "4i", 0.3334, 0, 0.1686]], "relaxed_in": "r²SCAN+rVV10", "starting_structure": "a calculated one from the Alexandria database"}, "values": {"has_imaginary_modes": false, "highest_frequency_cm-1": 265, "optical_frequencies_at_gamma_cm-1": [59, 60, 67, 67, 81, 85, 96, 96, 103, 115, 121, 126, 130, 130, 130, 136, 137, 140, 140, 146, 147, 154, 158, 169, 172, 174, 174, 199, 204, 206, 206, 222, 225], "highest_longitudinal_frequency_at_gamma_cm-1": 264, "frequencies_at_zone_boundary_cm-1": {"q = (1, 0, 0)": [38, 38, 39, 39, 72, 72, 78, 80, 90, 91, 96, 96, 107, 108, 115, 127, 128, 130, 134, 136, 140, 141, 150, 150, 159, 163, 169, 172, 174, 190, 203, 207, 213, 219, 231, 248], "q = (0, 0, 1/2)": [46, 48, 59, 60, 72, 80, 80, 82, 85, 89, 93, 98, 100, 108, 114, 130, 130, 131, 131, 138, 138, 140, 142, 146, 156, 160, 169, 172, 172, 192, 201, 206, 215, 226, 234, 253], "q = (1, 0, 1/2)": [61, 61, 67, 68, 71, 74, 78, 85, 86, 90, 93, 100, 104, 105, 109, 116, 122, 130, 131, 131, 136, 138, 138, 145, 158, 168, 170, 172, 174, 195, 197, 206, 206, 234, 234, 265], "q = (1/2, 1/2, 0)": [69, 70, 79, 82, 83, 89, 94, 96, 97, 100, 106, 107, 108, 117, 119, 130, 133, 134, 137, 138, 141, 142, 145, 153, 158, 160, 173, 175, 181, 181, 199, 200, 207, 214, 217, 237], "q = (1/2, 1/2, 1/2)": [70, 76, 79, 79, 87, 89, 92, 93, 103, 103, 104, 107, 115, 120, 127, 131, 133, 138, 138, 140, 142, 143, 144, 148, 151, 158, 166, 176, 180, 181, 198, 200, 208, 211, 215, 237]}, "dispersion_cm-1": {"(ζ, 0, 0)": {"ζ = 0": [0, 0, 0, 59, 60, 67, 67, 81, 85, 96, 96, 103, 115, 124, 126, 130, 130, 130, 136, 137, 140, 144, 146, 151, 154, 159, 169, 172, 174, 190, 199, 205, 207, 222, 222, 258], "ζ = 1/2*": [21, 21, 45, 52, 52, 70, 70, 79, 90, 96, 96, 101, 114, 115, 123, 126, 129, 130, 132, 137, 140, 145, 147, 153, 155, 164, 169, 171, 172, 190, 201, 207, 211, 219, 225, 254], "ζ = 1": [38, 38, 39, 39, 72, 72, 78, 80, 90, 91, 96, 96, 107, 108, 115, 127, 128, 130, 134, 136, 140, 141, 150, 150, 159, 163, 169, 172, 174, 190, 203, 207, 213, 219, 231, 248]}, "(0, ζ, 0)": {"ζ = 0": [0, 0, 0, 59, 60, 67, 67, 81, 85, 96, 96, 103, 115, 121, 130, 130, 130, 134, 136, 137, 140, 140, 146, 147, 154, 158, 172, 174, 174, 192, 199, 204, 206, 222, 225, 254], "ζ = 1/2*": [73, 73, 74, 81, 82, 92, 92, 96, 96, 96, 104, 108, 108, 117, 124, 131, 132, 135, 136, 139, 139, 143, 145, 150, 157, 164, 170, 175, 180, 182, 197, 201, 208, 215, 216, 237], "ζ = 1": [38, 38, 39, 39, 72, 72, 78, 80, 90, 91, 96, 96, 107, 108, 115, 127, 128, 130, 134, 136, 140, 141, 150, 150, 159, 163, 169, 172, 174, 190, 203, 207, 213, 219, 231, 248]}, "(0, 0, ζ)": {"ζ = 0": [0, 0, 0, 59, 60, 67, 67, 81, 85, 96, 96, 103, 115, 121, 126, 130, 130, 134, 136, 137, 140, 143, 146, 152, 154, 160, 169, 172, 174, 190, 199, 205, 207, 220, 222, 259], "ζ = 1/4*": [24, 32, 43, 64, 67, 71, 72, 78, 85, 93, 94, 103, 107, 115, 124, 129, 130, 131, 135, 136, 139, 141, 147, 148, 155, 160, 169, 171, 172, 192, 199, 206, 212, 224, 226, 257], "ζ = 1/2": [46, 48, 59, 60, 72, 80, 80, 82, 85, 89, 93, 98, 100, 108, 114, 130, 130, 131, 131, 138, 138, 140, 142, 146, 156, 160, 169, 172, 172, 192, 201, 206, 215, 226, 234, 253]}}, "density_of_states": {"bin_width_cm-1": 20, "percent_of_modes": [0, 1, 3, 10, 15, 10, 19, 14, 8, 8, 8, 4, 2, 0]}, "mean_frequency_cm-1": 136, "mean_frequency_by_element_cm-1": {"Sr": 118, "Te": 105, "Se": 122, "S": 192}, "debye_temperature_of_the_mean_frequency_K": 260, "widest_gap_cm-1": 0, "zero_point_energy_meV_per_atom": 25.2, "vibrational_free_energy_meV_per_atom": {"50 K": 25, "100 K": 20, "200 K": -3, "298 K": -37, "600 K": -185, "1000 K": -441}, "vibrational_entropy_J_per_K_mol_atoms": {"50 K": 4.4, "100 K": 14.0, "200 K": 28.5, "298 K": 37.9, "600 K": 54.9, "1000 K": 67.6}, "isochoric_heat_capacity_J_per_K_mol_atoms": {"50 K": 9.3, "100 K": 18.1, "200 K": 22.9, "298 K": 24.0, "600 K": 24.7, "1000 K": 24.9}, "isochoric_specific_heat_at_298_K_J_per_g_K": 0.317, "mean_on_site_force_constant_N_per_m": {"Sr": 79, "Te": 94, "Se": 74, "S": 72}, "rms_displacement_along_one_axis_at_298_K_Å": {"Sr": 0.096, "Te": 0.092, "Se": 0.095, "S": 0.096}, "rms_displacement_along_one_axis_at_0_K_Å": {"Sr": 0.043, "Te": 0.038, "Se": 0.044, "S": 0.055}, "rms_displacement_by_axis_at_298_K_Å": {"Sr": {"a": 0.096, "b": 0.095, "c": 0.096}, "Te": {"a": 0.092, "b": 0.093, "c": 0.09}, "Se": {"a": 0.095, "b": 0.095, "c": 0.095}, "S": {"a": 0.096, "b": 0.096, "c": 0.096}}}, "ground_state": {"method": "r²SCAN+rVV10", "program": "dft", "energy_above_hull_meV_per_atom": 27, "magnetic_order": "none"}, "notes_on_the_results": {"notes": ["The zone's boundary is listed only where a wave doubles the cell. The softest mode there has 52% of its kinetic energy on Sr and 33% on Te, and moves the atoms mostly along b.", "The spectrum has no gap wider than 6 cm⁻¹."]}, "run_times": {"this_property": ["r²SCAN+rVV10 single point (12 atoms, 80 k-points): 21 s on 4 vCPUs (AMD EPYC).", "r²SCAN+rVV10 single point, 105 runs: from 9 s (12 atoms, 80 k-points) to 40 s (24 atoms, 40 k-points) on 16 vCPUs, summing to 38 min.", "r²SCAN DFPT permittivity and Born charges with their ground state (12 atoms, 36 k-points, further k-points of its own for the field's response): 54 s on 16 vCPUs (AMD EPYC).", "phonopy, phonon spectrum and thermal properties from given force constants (12 atoms): 3 s on 4 vCPUs (AMD EPYC).", "phonopy, phonon density of states from given force constants (12 atoms): 2 s on 4 vCPUs (AMD EPYC).", "phonopy, phonon dispersion from given force constants (12 atoms): 1 s on 4 vCPUs (AMD EPYC).", "Together these used 10 vCPU-hours."]}}